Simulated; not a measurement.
{"film": "RhSi", "face": "MnP-type RhSi(011)", "precursor": "[RhCl(CO)2]2", "co_reactants": ["SiH3Cl"], "about": "A calculated cycle of thermal atomic layer deposition (ALD), in growth on one face of the film itself, so it says nothing of nucleation on another material. Its values are calculated, and use a measurement only where they say so. The precursor and the process may never have been tried, and volatility wasn't calculated. * marks an adsorbed species, (g) a gas and (s) a solid. Formulas show which atoms are joined, and no multiple bonds.", "caveat": "In rev-vdW-DF2's tests of this slab with Cl, CO and an adatom, a finer k-mesh than the energies' moved an energy of adsorption by up to 0.02 eV (1.2%), and more held layers by 0.05 eV (3.8%), where the percentages are of those energies' mean size. The film is taken to be this form of the crystal, though it may grow in another, or be amorphous.", "series": ["Thermal ALD on MnP-type RhSi(011) with SiH3Cl, in which the metal's precursor changes", "Thermal ALD on MnP-type RhSi(011) from [RhCl(CO)2]2, in which the co-reactant changes", "Thermal ALD from [RhCl(CO)2]2 and SiH3Cl, in which the film or its face changes"], "conditions": "[RhCl(CO)2]2 at 10 Pa for 2 s, then SiH3Cl at 100 Pa for 10 s, each followed by 5 s in vacuum. Single RhCl(CO)2 units are in equilibrium with larger molecules, which are taken to land as such units with no barrier.", "method": {"slab": "The slab was cut from the crystal at rev-vdW-DF2's lattice (a = 5.570, b = 3.107, c = 6.393 Å), and is 7.0 Å thick, with its lowest 50% of atoms held and Si outermost. In rev-vdW-DF2 it had the lowest surface energy of 38 endings of 9 low-index faces that aren't polar, each in its smallest cell, at chemical potentials midway between those of the film's equilibria with its two neighbouring solids.", "dft": "Plane-wave PAW DFT in our DFT code. Each adsorbed fragment and each step was calculated alone on a slab about 11 to 14 Å wide. Learned potentials proposed poses and paths, and rev-vdW-DF2 gave the structures and the adsorbates' harmonic vibrations. r²SCAN+rVV10, optB88-vdW and RPBE are single points on those. optB88-vdW is close kin to rev-vdW-DF2, so their agreement shows little. RPBE has no dispersion, and can leave a molecule unbound on those structures, which acts as a false barrier to its landing, so its kinetics means little for bulky precursors.", "network": "The steps were listed by rule: the loss of each ligand, the scissions of small fragments, chosen transfers of H and of ligands, and the ways to volatile products. A step outside that list may be faster. A metal complex or silane that any of our cycles doses is taken only in the pose in which it lands, even where a step makes it on the face. Some have a form that is lower by 0.2 to about 2 eV, so such a step can be far too slow. No step here joins C* to C2*, which can matter. ", "rates": "Harmonic transition-state theory, on the adsorbates' own modes less a saddle's lowest, with those under 50 cm⁻¹ raised to that, and ideal gases with their full entropy. There's no tunnelling, and equivalent paths count once. Diffusion and a molecule's landing in its adsorbed state are assumed to have no barrier. An atom joins or leaves a solid, with no barrier, as a bare adatom. On a flat face a lone one usually lies well above the solid, so the last ligand may leave more easily at a real step or island. A metal atom can also do so with one of the face's O, as at a kink, and in a further run with one halogen. Either can give etching, which may or may not be real. Where DFT's layers of a compound film's own elements, or of Al or Zn, gather into islands, atoms also pass straight between those and the solids, which can speed etching as well as growth, though a step's values are a lone adatom's. Other atoms first have to leave theirs.", "simulation": "Our own mean-field rate equations, with 15 sites a nm² and nothing fitted to measurements, ran from the clean face for up to 100 cycles. Residues can go on building up for thousands, so even a growth that isn't marked as still changing may later fall, or stop. By-products never return, one with a metal, Si or B but no C or H leaves no faster than its vapour pressure in that functional allows (where it isn't also a reactant, and the calculated solids and 100 Pa of O2 can make it up; RPBE's is often many powers of ten above the others', and can give false etching), and the face keeps its structure. In a cycle, residues stay on top and block the face, and a solid that their chemical potentials favour is only noted. The precursor was also run by itself, on the steps that all its cycles on this face share, and once more with its metal's carbides, nitrides, oxides and phosphides free to grow and one atomic layer of the film within reach. Any carbon of its own can also become graphite, with no barrier, in a third such run, and in no other. In those three its own O, and its N except on a nitride, are crowded as its other fragments are. No other solid has a surface of its own, so the model can miss the growth of an oxide that ends a real window. The cycles ended sooner only where they repeated exactly, or were very slow to integrate. Any others are marked as still changing if their deposit varied by over 5% plus 0.005 atoms a nm² in the last 30, unless they swing. A swing's mean can depend on the time steps. The metal and each calculated compound of the film's two elements can grow, with no barrier to nucleation or to mixing, though a bare metal atom reaches a compound only through its pure solid, and one atomic layer of the earlier film can react in each cycle, or in the whole of a reactant's run by itself. Many windows rest on that depth. Si or B that nothing takes up stays adsorbed, so its dose limits itself by assumption. Bare foreign adatoms that are under 1e-20 a site name no solid, unless the face also holds islands of them, or bare carbon chains. A gas whose solids weren't calculated is assumed to have another halide's vapour pressure: RhCl3 takes RhI3's. In rev-vdW-DF2 at 300 °C, 37 pairs of one metal's like chlorides, bromides and iodides, of which at least one was under 100 Pa, differed by a mean 0.8 powers of ten (6% of the free energy of vaporisation), and Mo's and Rh's fluorides by up to 4.", "crowding": "A fragment's binding weakens as in DFT's layers of it, or of one with the same two or more atoms other than H, and steeply beyond the densest, which a small cell can make too sharp for a large ligand. Any other, and NH3, is raised by the layer's spreading pressure times its van der Waals footprint, and if it's volatile by at most its binding. Any attraction in DFT's layers is left out, unless single atoms gather into islands. A gas with a calculated vapour pressure counts as volatile above 1e-4 Pa, a sharp switch that can itself start or stop the growth. Only this cycle's own layers lend their curves, so another cycle on this face may crowd the same fragment differently. A molecule that may lie on top of the layer takes almost no room, so one that evaporates slowly can pile up past a layer. A metal complex's saddle is raised as its reactants are, and any other by the mean of its two sides. There are no hydrogen bonds between unlike species, so NH3 and H2O are hindered too much. In 5678 of our rev-vdW-DF2 calculations of a fragment or a saddle in a layer of another, made after this rule was chosen, the mean rise was 0.52 eV, and 0.80 eV by this rule, whose mean error was 0.50 eV (77% of the rises' mean size). 40% of those layers were of O, CO, Cl or F, and 75% on pure metals. A full layer can jam, since a step's products need their whole size in it, which can give a false lack of growth. Growth can be very sensitive to those sizes: making one residue 7% smaller cut one cycle's a hundredfold, and giving fragments that differ only in H their own sizes, in place of one, moved some onsets by over 200 K, in several functionals alike. The model also assumes that H crowds only H, that bare metal atoms crowd only each other, that a co-reactant's own O, N, halogen, Si, B, Al or Zn species crowd only each other (but for O beside a halide or oxide precursor), and that all the rest crowd each other. In DFT's layers those groups do crowd each other. The assumption stands in for a real layer's defects and for reactions on top of it, so the groups' amounts can add up to more than a real face holds. One further run has a single group."}, "checks_against_measurements": ["This model missed our pass mark against published processes (70% of each outcome right, and temperatures within 50 K, better than guessing their median and 75% in order). So did an earlier version, whose cases guided its changes. It ran at its own doses, on flat faces, and is fitted to no case, but wasn't built blind to any. Growth counted, self-limited or not, at any temperature that the paper tried, unless one foreign solid stayed favoured. The figures are rev-vdW-DF2's. Its new cases are too few for a pass. Of 6 processes that grew the metal, it grew it in 3, but all of those are just old cases with one more dose. In 6 that grew an oxide or a nitride, it grew no metal, but nothing else either. For 7 precursors, its temperatures of decomposition were a mean 219 K from the published ones (42% of the absolute temperature; +162 K with its sign), or 120 K (23%; +40 K) if their carbon can become graphite, against 85 K for guessing their median. Many of the published ones are only upper bounds, and one is disputed. On the old cases, which are no test of the changes, it grew the metal in 19 of the 24 that did (RPBE in 4, and rev-vdW-DF2 in 2 if every adsorbate crowds every other), and wrongly in 3 of the 11 that didn't. It was off by 78 K (16%; +58 K) in 18 lowest reported temperatures of growth, against 47 K for guessing, and by 267 K (50%; +255 K) in 8 of decomposition, or 126 K (24%; +37 K) with graphite, against 86 K. Temperatures outside 50 to 650 °C count as those ends, and without graphite 9 of the 15 precursors didn't decompose below 650 °C. Most of the processes that grew the metal burn the ligands of Ru, Rh or Ir, and none confirms the model's growth from a chloride, or of a silicide or an aluminide.", "Against the tabulated enthalpies of 26 whole reactions of 12 precursors (halides, carbonyls and RuO₄), for each molecule of precursor, the mean absolute error was 1.57 eV (47% of the mean size) in rev-vdW-DF2, 1.59 (47%) in r²SCAN+rVV10, 1.94 (57%) in optB88-vdW and 1.76 (52%) in RPBE. Every one was too far uphill in every method, so the methods' spread doesn't show this error. VASP repeated three of them in all but RPBE, and was a further 0.05 to 0.36 eV uphill (2% to 13% of the error). In rev-vdW-DF2, 93 differences between them of over 0.3 eV (5.1 on average) were 15% off, and 95% had the right sign. So rev-vdW-DF2 missed our pass mark (0.5 eV and 15%). For 3 that burn two precursors' ligands, the mean absolute error was 5.53 eV (8.9% of the mean size) in rev-vdW-DF2, 4.46 (7.1%) in r²SCAN+rVV10, 5.67 (9.1%) in optB88-vdW and 4.88 (7.8%) in RPBE. So rev-vdW-DF2 missed our pass mark (the same).", "Against 15 barriers of small molecules on Ru, Rh, Ir and NiAl, derived from measurements (three are those of functionals that match molecular beams, one of them RPBE), the mean absolute error was 0.41 eV (46% of the mean size) in rev-vdW-DF2, 0.50 (55%) in r²SCAN+rVV10, 0.35 (39%) in optB88-vdW and 0.16 (18%) in RPBE. On average rev-vdW-DF2 put the 7 from the gas 0.56 eV (77%) too low, the 5 splittings on the surface 0.29 eV (31%) too low and the 3 recombinations 0.28 eV (22%) too high. In rev-vdW-DF2, 29 differences between them of over 0.2 eV (0.87 on average) were 58% off, and 86% had the right sign. So rev-vdW-DF2 missed our pass mark (0.2 eV and 25%, with differences under 50% off and 85% right in sign). RPBE met it. Trends between faces are barely tested. No measured case had a halogen, a precursor or a large ligand, or was on Mo or a silicide.", "Against 9 binding energies of H, O and small molecules on Ru, Rh and Ir, derived from measurements, the mean absolute error was 0.33 eV (29% of the mean size) in rev-vdW-DF2, 0.49 (43%) in r²SCAN+rVV10, 0.33 (29%) in optB88-vdW and 0.29 (25%) in RPBE. In rev-vdW-DF2, all of them were too strong. RPBE's error is mostly that of NH₃ and two alkanes, which it binds too weakly or not at all. In rev-vdW-DF2, 7 differences between them of over 0.2 eV (0.61 on average) were 25% off, and 100% had the right sign. So rev-vdW-DF2 missed our pass mark (0.2 eV and 25%, with differences under 50% off and 85% right in sign). Trends between faces are barely tested. No measured case had a halogen, a precursor or a large ligand, or was on Mo or a compound."], "this_network": {"fragments": 58, "steps": {"with a saddle": 86, "with no saddle on their lowest proposed path": 2, "with an estimated top": 2, "dropped, since a fragment of theirs falls apart by itself": 1}, "layers": 16}, "how_steps_are_given": "Each functional's list is the reaction energy and the barrier (electronic, in eV), and log10 of the rate constant per second at 200, 300 and 400 °C. All are for the bare face, and count from reactants that lie apart, so crowding changes them. A rate is the constant times each reactant's coverage, and a landing's is for one site at its dose's pressure. The bonds and the prefactor are rev-vdW-DF2's, and the prefactor goes with the electronic barrier at 300 °C. The lists of fastest steps rank only scissions, chosen transfers and desorption, and not additions or most other reverse steps, which may be faster.", "cycle": {"simulation": "rev-vdW-DF2's at 250 °C", "outcome": "self-limited growth; a dose converts or removes nearly all of the main solid within reach, so the amounts may depend on that assumed depth", "its last cycle's balance for each Rh atom, to two figures, without traces but with side reactions, which an endless supply of gas can make huge": "0.4 [RhCl(CO)2]2(g) + 0.2 RhCl(CO)2(g) + 3.2 SiH3Cl(g) → 0.33 Rh3Si4(s) + 0.42 SiHCl3(g) + 1.4 SiCl2(g) + 2 CO(g) + 4.5 H2(g) + 0.053 HCl(g)", "route": "One closed route along that cycle's net flows, for one unit of Rh3Si4. Others run beside it, so its net reaction needn't be the balance.", "net": {"reaction": "3/2 [RhCl(CO)2]2(g) + 11 SiH3Cl(g) → Rh3Si4(s) + 7 SiCl2(g) + 6 CO(g) + 33/2 H2(g)", "electronic energy, and free energy at 200, 300 and 400 °C with each gas at 1 bar, in eV": {"rev-vdW-DF2": [6.26, -5.05, -7.15, -9.25], "r²SCAN+rVV10": [8.84, -2.47, -4.57, -6.68], "optB88-vdW": [6.93, -4.38, -6.48, -8.58], "RPBE": [7.21, -4.1, -6.2, -8.31]}, "agreement": "The functionals agree on the sign at 300 °C, where they differ by up to 2.58 eV, or 42% of its mean size.", "by_other_methods": {"about": "Enthalpy at 298 K, partly from measurement. The gases and the solid's free atoms are in each method, in Gaussians, with rev-vdW-DF2's vibrations. The atoms condense by their elements' measured enthalpies of sublimation (CRC Handbook, 2000), and a compound forms from its elements in rev-vdW-DF2. It has no spin–orbit coupling, whose lowering of a heavy atom would put deposition further downhill. No rate or simulation uses it. Against the tabulated enthalpies of 12 reductions of gaseous halides and oxides by H₂, the mean absolute error was 0.46 eV (20% of the mean size) in ωB97M-V, 0.55 (23%) in ωB97M(2) and 0.35 (15%) in CCSD(T). So ωB97M-V missed our pass mark (0.5 eV and 15%). On the 26 reactions by which the slabs' methods were checked, the mean absolute error was 0.72 eV (21% of the mean size) in ωB97M-V, 0.85 (25%) in ωB97M(2) and 0.32 (9.4%) in CCSD(T). On the 3 that burn ligands, the mean absolute error was 1.68 eV (2.7% of the mean size) in ωB97M-V, 1.68 (2.7%) in ωB97M(2) and 0.32 (2.1%) in CCSD(T) (on the 1 that gave a value). No scored case had Rh or Ir.", "enthalpy_at_25_°C_eV": {"ωB97M-V": 3.6, "ωB97M(2)": 5.8}}}, "doses": [{"dose": "[RhCl(CO)2]2", "sum": "3/2 [RhCl(CO)2]2(g) + 3/2 Si* → 3/2 Rh2Si(s) + 6 CO(g) + 3 Cl*", "steps": [{"step": "[RhCl(CO)2]2(g) → 2 RhCl(CO)2*", "times": "3/2", "rev-vdW-DF2": [-4.66, 0.0, 3.6, 3.6, 3.5], "r²SCAN+rVV10": [-5.03, 0.0, 3.6, 3.6, 3.5], "optB88-vdW": [-4.49, 0.0, 3.6, 3.6, 3.5], "RPBE": [-2.18, 0.0, 3.6, 3.5, 2.6]}, {"step": "RhCl(CO)2* → RhCl(CO)* + CO*", "times": "3", "note": "Its top is the highest of several saddles.", "rev-vdW-DF2": [0.12, 0.51, 8.0, 8.9, 9.6], "r²SCAN+rVV10": [0.22, 0.55, 7.5, 8.5, 9.3], "optB88-vdW": [0.07, 0.41, 9.1, 9.8, 10.4], "RPBE": [0.08, 0.13, 12.0, 12.2, 12.4], "bonds_at_the_saddle": "Rh–C 2.22 Å", "log10_prefactor": 13.4}, {"step": "RhCl(CO)* → RhCl* + CO*", "times": "3", "rev-vdW-DF2": [0.61, 0.98, 2.4, 4.2, 5.5], "r²SCAN+rVV10": [0.7, 1.0, 2.2, 4.0, 5.3], "optB88-vdW": [0.59, 0.94, 2.9, 4.6, 5.8], "RPBE": [0.66, 0.83, 4.0, 5.5, 6.6], "bonds_at_the_saddle": "Rh–C 2.67 Å", "log10_prefactor": 12.8}, {"step": "RhCl* → Rh* + Cl*", "times": "3", "rev-vdW-DF2": [0.05, 0.26, 9.7, 10.2, 10.5], "r²SCAN+rVV10": [0.08, 0.34, 8.9, 9.5, 10.0], "optB88-vdW": [0.02, 0.26, 9.7, 10.2, 10.5], "RPBE": [-0.12, 0.24, 10.0, 10.4, 10.7], "bonds_at_the_saddle": "Rh–Cl 2.38 Å", "log10_prefactor": 12.5}, {"step": "CO* → CO(g)", "times": "6", "rev-vdW-DF2": [1.28, 1.28, 3.1, 5.3, 6.8], "r²SCAN+rVV10": [1.32, 1.32, 2.7, 5.0, 6.5], "optB88-vdW": [1.23, 1.23, 3.6, 5.7, 7.2], "RPBE": [0.81, 0.81, 8.1, 9.4, 10.4], "log10_prefactor": 16.6}, {"step": "Rh* → Rh(s)", "times": "3", "reaction_energy_eV": {"rev-vdW-DF2": -0.7, "r²SCAN+rVV10": -0.77, "optB88-vdW": -0.65, "RPBE": -0.54}}, {"step": "3/4 Rh(s) + Si* → 1/4 Rh3Si4(s)", "times": "4", "reaction_energy_eV": {"rev-vdW-DF2": -0.84, "r²SCAN+rVV10": -1.01, "optB88-vdW": -0.78, "RPBE": -0.84}}, {"step": "Rh3Si4(s) → 3 RhSi(s) + Si*", "reaction_energy_eV": {"rev-vdW-DF2": -0.31, "r²SCAN+rVV10": -0.2, "optB88-vdW": -0.33, "RPBE": -0.3}}, {"step": "5/2 RhSi(s) → 1/2 Rh5Si3(s) + Si*", "times": "6/5", "reaction_energy_eV": {"rev-vdW-DF2": 0.69, "r²SCAN+rVV10": 0.85, "optB88-vdW": 0.67, "RPBE": 0.67}}, {"step": "2 Rh5Si3(s) → 5 Rh2Si(s) + Si*", "times": "3/10", "reaction_energy_eV": {"rev-vdW-DF2": 0.78, "r²SCAN+rVV10": 0.89, "optB88-vdW": 0.72, "RPBE": 0.79}}]}, {"dose": "SiH3Cl", "sum": "3/2 Rh2Si(s) + 11 SiH3Cl(g) + 3 Cl* → Rh3Si4(s) + 7 SiCl2(g) + 33/2 H2(g) + 3/2 Si*", "steps": [{"step": "SiH3Cl(g) → SiH3Cl*", "times": "11", "rev-vdW-DF2": [-0.61, 0.0, 5.0, 5.0, 4.9], "r²SCAN+rVV10": [-0.69, 0.0, 5.0, 5.0, 4.9], "optB88-vdW": [-0.55, 0.0, 5.0, 5.0, 4.9], "RPBE": [0.08, 0.08, 0.8, 1.1, 1.4]}, {"step": "SiH3Cl* → SiH2Cl* + H*", "times": "11", "rev-vdW-DF2": [-1.09, 0.18, 10.7, 11.1, 11.3], "r²SCAN+rVV10": [-1.2, 0.2, 10.5, 10.9, 11.1], "optB88-vdW": [-1.06, 0.13, 11.2, 11.5, 11.6], "RPBE": [-0.97, 0.17, 10.8, 11.1, 11.4], "bonds_at_the_saddle": "Si–H 1.59 Å", "log10_prefactor": 12.6}, {"step": "SiH2Cl* → SiHCl* + H*", "times": "11", "rev-vdW-DF2": [-0.07, 0.4, 9.8, 10.4, 10.9], "r²SCAN+rVV10": [-0.1, 0.44, 9.3, 10.0, 10.6], "optB88-vdW": [-0.13, 0.41, 9.6, 10.3, 10.8], "RPBE": [-0.14, 0.37, 10.1, 10.7, 11.2], "bonds_at_the_saddle": "Si–H 2.38 Å", "log10_prefactor": 13.9}, {"step": "SiHCl* → SiCl* + H*", "times": "11", "rev-vdW-DF2": [0.07, 8.4, 9.2, 9.8], "r²SCAN+rVV10": [0.09, 0.53, 8.0, 8.9, 9.5], "optB88-vdW": [0.06, 0.57, 7.6, 8.6, 9.3], "RPBE": [-0.14, 0.35, 9.9, 10.5, 10.9], "bonds_at_the_saddle": "Si–H 1.99 Å", "log10_prefactor": 13.5}, {"step": "SiCl* → Cl* + Si*", "times": "4", "rev-vdW-DF2": [-0.34, 0.39, 8.2, 8.9, 9.4], "r²SCAN+rVV10": [-0.35, 0.46, 7.4, 8.3, 8.9], "optB88-vdW": [-0.38, 0.4, 8.0, 8.7, 9.3], "RPBE": [-0.28, 7.1, 8.0, 8.6], "bonds_at_the_saddle": "Si–Cl 2.31 Å", "log10_prefactor": 12.3}, {"step": "SiCl* + Cl* → SiCl2*", "times": "7", "rev-vdW-DF2": [0.04, 0.33, 9.0, 9.6, 10.0], "r²SCAN+rVV10": [0.01, 0.33, 9.0, 9.6, 10.0], "optB88-vdW": [0.05, 0.35, 8.8, 9.4, 9.9], "RPBE": [0.3, 0.52, 6.9, 7.9, 8.6], "bonds_at_the_saddle": "Si–Cl 3.46 Å", "log10_prefactor": 12.5}, {"step": "SiCl2* → SiCl2(g)", "times": "7", "rev-vdW-DF2": [2.71, 2.71, -10.9, -6.1, -2.8], "r²SCAN+rVV10": [3.11, 3.11, -15.2, -9.6, -5.7], "optB88-vdW": [2.66, 2.66, -10.4, -5.7, -2.4], "RPBE": [1.89, 1.89, -2.3, 1.0, 3.3], "log10_prefactor": 17.7}, {"step": "5 Rh2Si(s) + Si* → 2 Rh5Si3(s)", "times": "3/10", "reaction_energy_eV": {"rev-vdW-DF2": -0.78, "r²SCAN+rVV10": -0.89, "optB88-vdW": -0.72, "RPBE": -0.79}}, {"step": "1/2 Rh5Si3(s) + Si* → 5/2 RhSi(s)", "times": "6/5", "reaction_energy_eV": {"rev-vdW-DF2": -0.69, "r²SCAN+rVV10": -0.85, "optB88-vdW": -0.67, "RPBE": -0.67}}, {"step": "3 RhSi(s) + Si* → Rh3Si4(s)", "reaction_energy_eV": {"rev-vdW-DF2": 0.31, "r²SCAN+rVV10": 0.2, "optB88-vdW": 0.33, "RPBE": 0.3}}, {"step": "2 H* → H2*", "times": "33/2", "note": "Its top is the highest of several saddles.", "rev-vdW-DF2": [0.52, 0.73, 6.4, 7.7, 8.5], "r²SCAN+rVV10": [0.69, 0.84, 5.3, 6.7, 7.7], "optB88-vdW": [0.55, 0.88, 4.9, 6.4, 7.5], "RPBE": [0.46, 0.84, 5.3, 6.7, 7.7], "bonds_at_the_saddle": "H–H 1.30 Å", "log10_prefactor": 14.1}, {"step": "H2* → H2(g)", "times": "33/2", "rev-vdW-DF2": [0.05, 0.05, 11.7, 11.7, 11.6], "r²SCAN+rVV10": [0.05, 0.05, 11.7, 11.7, 11.6], "optB88-vdW": [0.07, 0.07, 11.6, 11.5, 11.5], "RPBE": [-0.01, 0.0, 12.4, 12.3, 12.1], "log10_prefactor": 12.2}]}]}, "competing_reactions": {"fastest_steps_of_each_reactant_and_ligand": {"RhCl(CO)2*": [{"step": "RhCl(CO)2* → Rh(CO)2* + Cl*, with no saddle by assumption", "note": "Many starts of RhCl(CO)2* fell apart as they relaxed on the learned potential PET-MAD, so the simulation lets it split and rejoin with no saddle, beside any path that has one. DFT didn't test that.", "reaction_energy_eV": {"rev-vdW-DF2": -0.63, "r²SCAN+rVV10": -0.65, "optB88-vdW": -0.7, "RPBE": -0.94}}, {"step": "RhCl(CO)2* → Rh(CO)2* + Cl*", "rev-vdW-DF2": [-0.63, 0.17, 11.2, 11.5, 11.7], "r²SCAN+rVV10": [-0.65, 0.21, 10.7, 11.1, 11.4], "optB88-vdW": [-0.7, 0.09, 12.0, 12.2, 12.3], "RPBE": [-0.94, 0.06, 12.4, 12.5, 12.6], "bonds_at_the_saddle": "Rh–Cl 3.19 Å", "log10_prefactor": 13.0}, {"step": "RhCl(CO)2* → RhCl(CO)* + CO*", "values": "as above"}, {"step": "RhCl(CO)2* → RhCl(CO)2(g)", "rev-vdW-DF2": [3.52, 3.52, -18.5, -12.1, -7.7], "r²SCAN+rVV10": [3.83, 3.83, -21.8, -14.8, -10.0], "optB88-vdW": [3.46, 3.46, -17.8, -11.6, -7.2], "RPBE": [2.0, 2.0, -2.3, 1.3, 3.7], "log10_prefactor": 18.8}], "SiH3Cl*": [{"step": "SiH3Cl* → SiH3* + Cl*", "rev-vdW-DF2": [-1.13, 0.0, 12.2, 12.2, 12.2], "r²SCAN+rVV10": [-1.23, 0.01, 12.1, 12.1, 12.1], "optB88-vdW": [-1.12, 0.01, 12.1, 12.1, 12.1], "RPBE": [-1.08, 0.04, 11.8, 11.9, 11.9], "bonds_at_the_saddle": "Si–Cl 2.14 Å", "log10_prefactor": 12.2}, {"step": "SiH3Cl* → SiH2Cl* + H*", "values": "as above"}, {"step": "SiH3Cl* → SiH3Cl(g)", "rev-vdW-DF2": [0.61, 0.61, 9.8, 10.8, 11.5], "r²SCAN+rVV10": [0.69, 0.69, 8.9, 10.1, 10.9], "optB88-vdW": [0.55, 0.55, 10.4, 11.3, 11.9], "RPBE": [-0.08, 0.0, 13.0, 13.1, 13.1], "log10_prefactor": 16.2}], "CO*": [{"step": "CO* → CO(g)", "values": "as above"}, {"step": "CO* → C* + O*", "rev-vdW-DF2": [1.58, 2.48, -13.8, -9.2, -6.0], "r²SCAN+rVV10": [1.52, 2.57, -14.7, -10.0, -6.7], "optB88-vdW": [1.5, 2.41, -13.0, -8.6, -5.5], "RPBE": [1.65, 2.48, -13.8, -9.2, -6.0], "bonds_at_the_saddle": "C–O 2.26 Å", "log10_prefactor": 12.6}]}, "the_precursor_alone": {"about": "One dose and purge of the precursor on the clean face at 400 °C, in rev-vdW-DF2's simulation.", "gases_given_off_less_taken_up_per_nm2": {"CO(g)": 49, "RhCl(CO)2(g)": -13, "[RhCl(CO)2]2(g)": -5.9, "Cl2(g)": 4.9, "SiCl4(g)": 1.2}, "left_on_each_nm2": {"Cl*": 9.1, "SiCl3*": 0.31, "Rh*": 0.093}, "doubt": "For its gases to leave at 400 °C, the model's crowding has to weaken their binding: Cl2's by at least 2.2 eV. On a real face they may stay, or react in another way.", "one_of_its_routes": "RhCl(CO)2(g) → Rh(s) + 1/2 Cl2(g) + 2 CO(g)", "steps": [{"step": "RhCl(CO)2(g) → RhCl(CO)2*", "rev-vdW-DF2": [-3.52, 0.0, -1.6, 0.5, 2.0], "r²SCAN+rVV10": [-3.83, 0.0, -2.8, -0.5, 1.1], "optB88-vdW": [-3.46, 0.0, -1.8, 0.4, 1.8], "RPBE": [-2.0, 0.0, 1.5, 3.0, 3.6]}, {"step": "RhCl(CO)2* → RhCl(CO)* + CO*", "values": "as above"}, {"step": "RhCl(CO)* → RhCl* + CO*", "values": "as above"}, {"step": "RhCl* → Rh* + Cl*", "values": "as above"}, {"step": "CO* → CO(g)", "times": "2", "values": "as above"}, {"step": "2 Cl* → Cl2(g)", "times": "1/2", "note": "No minimum was found for Cl2*, whose pieces stand for it.", "rev-vdW-DF2": [4.43, 4.43, -31.4, -23.3, -17.6], "r²SCAN+rVV10": [4.84, 4.84, -35.8, -26.9, -20.7], "optB88-vdW": [4.54, 4.54, -32.5, -24.2, -18.4], "RPBE": [4.0, 4.0, -26.8, -19.5, -14.4], "log10_prefactor": 15.7}, {"step": "Rh* → Rh(s)", "values": "as above"}]}, "by_thermodynamics": {"about": "Each reactant's most favourable overall reaction by itself or with the film, whatever its rate, among the calculated solids and this network's gases, by rev-vdW-DF2's free energy at 300 °C.", "[RhCl(CO)2]2": {"reaction": "37/4 RhSi(s) + [RhCl(CO)2]2(g) → 9/4 Rh5Si3(s) + 2 SiO2(s) + 4 C(s) + 1/2 SiCl4(g)", "electronic energy, and free energy at 200, 300 and 400 °C with each gas at 1 bar, in eV": {"rev-vdW-DF2": [-11.32, -10.15, -9.94, -9.7], "r²SCAN+rVV10": [-12.28, -11.12, -10.9, -10.67], "optB88-vdW": [-11.66, -10.49, -10.28, -10.05], "RPBE": [-8.45, -7.28, -7.06, -6.83]}, "agreement": "The functionals agree on the sign at 300 °C, where they differ by up to 3.84 eV, or 40% of its mean size."}, "SiH3Cl": {"reaction": "9/4 RhSi(s) + SiH3Cl(g) → 3/4 Rh3Si4(s) + 1/4 SiCl4(g) + 3/2 H2(g)", "electronic energy, and free energy at 200, 300 and 400 °C with each gas at 1 bar, in eV": {"rev-vdW-DF2": [-0.23, -0.56, -0.61, -0.68], "r²SCAN+rVV10": [-0.24, -0.56, -0.62, -0.68], "optB88-vdW": [-0.14, -0.47, -0.52, -0.59], "RPBE": [-0.05, -0.38, -0.44, -0.5]}, "agreement": "The functionals agree on the sign at 300 °C, where they differ by up to 0.18 eV, or 33% of its mean size."}}, "decomposition_in_the_gas": {"method": "Single points in Gaussian bases in our DFT code, on PBE0-D3(BJ) structures, for the single steps that a search with the learned potential OrbMol-v2 found likeliest. Saddles have transition-state theory's rates, and bonds that break without one a ceiling, from rejoining at every collision. The rates are for 10 Pa of the vapour in 100 Pa of N2, and are forward ones alone, so less is lost where the products rejoin. Surfaces, chains and routes of several steps aren't counted, and can be far faster. Against 5 measured rates of silanes' and aluminium alkyls' eliminations at high pressure, the rates were off by a mean factor of 18.1 in ωB97M-V, 19.8 in PBE0-D3(BJ) and 86.0 in r²SCAN-D4. As free-energy barriers, in ωB97M-V, 8 differences between them of over 0.2 eV (0.68 on average) were 29% off, and 100% had the right sign. So ωB97M-V missed our pass mark (tenfold, with differences under 50% off and 85% right in sign). No transition metal's rate was checked, nor the slowing at low pressure. These rates aren't in the simulation.", "[RhCl(CO)2]2": {"fastest_at_400_°C": "Rh2Cl2(CO)4 → Rh2Cl2(CO)3 + CO", "log10 of a ceiling on the calculated channels' forward rate per second at 200, 300 and 400 °C": {"ωB97M-V": [-3.2, 0.6, 3.3], "PBE0-D3(BJ)": [-6.4, -2.0, 1.1], "r²SCAN-D4": [-8.6, -3.8, -0.5], "ωB97M(2)": [-6.1, -1.8, 1.2]}, "notes_on_the_results": {"doubts": ["The splitting of Rh2Cl2(CO)4 isn't counted as decomposition. In ωB97M-V, under 0.1% of the formula units in 10 Pa are single RhCl(CO)2 at 100 °C, and 0.156% at 400 °C. The total lacks their reactions with each other, and the oligomers' own channels, but for a neutral ligand's loss."]}}, "SiH3Cl": {"fastest_at_400_°C": "SiH3Cl → SiHCl + H2", "log10 of the calculated channels' forward rate per second at 200, 300 and 400 °C": {"ωB97M-V": [-16.1, -11.2, -7.7], "PBE0-D3(BJ)": [-14.9, -10.2, -6.9], "r²SCAN-D4": [-14.4, -9.8, -6.6], "ωB97M(2)": [-17.2, -12.1, -8.5], "CCSD(T)": [-16.5, -11.5, -8.0]}}}}, "simulated_growth": {"about": "Simulated every 25 °C. Growth is the metal's atoms a nm² in the last cycle, and counts from 0.15. It's unlimited, as in chemical vapour deposition, if it's over 30 or if a dose of the precursor by itself still deposits over a quarter as much after 200 to 1,900 s of it, on the shared steps, which lack any traps or routes that this cycle's add. That deposit may then still be changing, by tenfold or more. What one reactant deposits otherwise is named at about that share, and etching is a net loss of the metal. Such rates assume an endless supply of gas. Self-limited growth needn't be saturated, since the cycle may clear the residues that stop a reactant by itself. A window is where growth is self-limited, the metal's share of the deposit is within 9 at.% of the film's, the precursor doesn't go on depositing with its residues, and no foreign solid is named. One is named only if it's favoured at the end of every dose (in unlimited growth, of the precursor's), among the elements and the incomplete set of compounds, nearly all binary, that were calculated. The face also has to hold over one atom a nm² of each of its foreign elements, even if only in whole ligands, so a solid may be favoured within a window too. Of several, the one that gains most for each of its atoms is named, though another may be more stable. All four functionals put every checked deposition from a halide, a carbonyl or RuO4 too far uphill, by about half of its enthalpy's mean size, so a lack of growth, or etching, may be false even where they agree.", "doubt": "At 150 to 650 °C in rev-vdW-DF2; 125 to 650 °C in r²SCAN+rVV10; 125 to 650 °C in optB88-vdW; 175 to 200 and 475 to 625 °C in RPBE the deposit's ratio of Si to Rh is over an eighth off 1, so some or all of it is another silicide or the metal, though it counts as RhSi. Any metal from the precursor by itself grows at this compound face's rates, though it would soon cover the face, so such growth may be false. The precursor's carbon has no sink in the model's main runs, so any that stays shuts the face, and limits the growth by assumption. A lack of deposition by the precursor alone, or a window's upper end, is therefore no sign that it's stable. In the other limit, if its carbon can also become graphite with no barrier, which may be too easy, the precursor alone first goes on depositing at 325 °C in rev-vdW-DF2. Only bare C atoms and chains become graphite, so any other fragments can jam the face, and delay that by over 100 K. RhCl3 (which is assumed to be as volatile as RhI3) leaves as fast as its vapour pressure in the model allows at 550 to 625 °C in r²SCAN+rVV10. That rate is an upper bound, and the pressure can be several powers of ten off, so any etching, onset or end of growth there is unsure. In rev-vdW-DF2 at 250 °C more of the metal goes into Rh3Si4 than into RhSi. It counts as the film because the whole deposit is within 9 at.% of its composition. In rev-vdW-DF2 at 150 and 250 to 400 °C a dose converts or removes nearly all of the main solid in the one layer within reach, so with a deeper reach it might go on. Near or below the simulated amounts of Cl*, DFT's layers rebuild the face or react, so their saturation is unsure, and a real face may go on reacting.", "rev-vdW-DF2": {"°C": [100, 150, 200, 250, 300, 350, 400], "Rh in a cycle": [0, 3.7, 4.0, 25, 27, 29, 40], "Si in a cycle": [0, 4.8, 5.4, 34, 36, 38, 54], "Rh from the precursor alone, with no sink for its carbon": [0.01, 0.021, 0, 0.0072, 0.087, 1.1, 11], "Rh from the precursor alone, if its residues can form solids, and its carbon graphite, with no barrier": [0.01, 0.021, 0, 0.0072, 0.087, 1.1, 11], "C left in broken ligands by its first dose": [0, 0, 0, 0, 0, 0, 0], "at_100_°C_where_the_cycles_give_no_growth": {"left_on_each_nm2": {"Si*": 15, "Rh(CO)2*": 2.9, "Rh(CO)*": 0.98}, "most_limiting_step": "None was found within a few cycles, but making Rh(CO)2* → Rh(CO)* + CO* ten times faster both ways helps later. Over the last 20 of 200 more cycles the mean growth is 0.0028 with that haste, and 0.0016 without. No other step was followed so long."}}, "r²SCAN+rVV10": {"outcomes": {"50 to 100 °C": "no growth of RhSi", "125 to 150 °C": "self-limited growth", "175 °C": "self-limited growth; a dose converts or removes nearly all of the main solid within reach, so the amounts may depend on that assumed depth", "275 to 400 °C": "self-limited growth; a dose converts or removes nearly all of the main solid within reach, so the amounts may depend on that assumed depth", "425 to 600 °C": "unlimited growth; a dose converts or removes nearly all of the main solid within reach, so the amounts may depend on that assumed depth", "625 to 650 °C": "unlimited growth"}, "°C": [100, 150, 200, 250, 300, 350, 400], "Rh in a cycle": [0, 2.7, 4.1, 5.4, 25, 26, 28], "Si in a cycle": [0, 3.0, 5.5, 7.2, 33, 34, 37], "Rh from the precursor alone, with no sink for its carbon": [0, 0, 0.016, 0, 0.0066, 0.055, 0.59], "Rh from the precursor alone, if its residues can form solids, and its carbon graphite, with no barrier": [0, 0, 0.016, 0, 0.0066, 0.055, 0.59], "C left in broken ligands by its first dose": [0, 0, 0, 0, 0, 0, 0], "at_100_°C_where_the_cycles_give_no_growth": {"left_on_each_nm2": {"Si*": 8.0, "RhCl(CO)*": 2.4, "SiCl2*": 1.4, "SiCl*": 1.2}, "most_limiting_step": "The face is still slowly filling with C and O, of which the doses remove less than they bring."}}, "optB88-vdW": {"outcomes": {"50 to 75 °C": "no growth of RhSi", "100 °C": "self-limited growth", "125 °C": "self-limited growth; a dose converts or removes nearly all of the main solid within reach, so the amounts may depend on that assumed depth", "225 to 350 °C": "self-limited growth; a dose converts or removes nearly all of the main solid within reach, so the amounts may depend on that assumed depth", "375 to 525 °C": "unlimited growth; a dose converts or removes nearly all of the main solid within reach, so the amounts may depend on that assumed depth", "550 to 650 °C": "unlimited growth"}, "°C": [100, 150, 200, 250, 300, 350, 400], "Rh in a cycle": [1.9, 3.8, 7.2, 26, 26, 28, 39], "Si in a cycle": [1.9, 5.0, 9.7, 34, 35, 38, 52], "Rh from the precursor alone, with no sink for its carbon": [0.017, 0, 0, 0.009, 0.036, 0.48, 4.8], "Rh from the precursor alone, if its residues can form solids, and its carbon graphite, with no barrier": [0.017, 0, 0, 0.009, 0.036, 0.48, 4.8], "C left in broken ligands by its first dose": [0, 0, 0, 0, 0, 0, 0], "at_75_°C_where_the_cycles_give_no_growth": {"left_on_each_nm2": {"Si*": 15, "Rh(CO)2*": 2.4, "Rh(CO)*": 1.6}, "most_limiting_step": "The face is still slowly filling with C and O, of which the doses remove less than they bring."}}, "RPBE": {"outcomes": {"50 to 100 °C": "no growth of RhSi", "125 to 150 °C": "self-limited growth, off the film's composition", "200 to 475 °C": "self-limited growth; a dose converts or removes nearly all of the main solid within reach, so the amounts may depend on that assumed depth", "500 to 650 °C": "unlimited growth; a dose converts or removes nearly all of the main solid within reach, so the amounts may depend on that assumed depth"}, "°C": [100, 150, 200, 250, 300, 350, 400], "Rh in a cycle": [0.044, 0.97, 2.6, 4.8, 7.6, 10, 14], "Si in a cycle": [0.044, 0.65, 2.1, 4.8, 7.6, 10, 15], "Rh from the precursor alone, with no sink for its carbon": [0.025, 0, 0, 0, 0.017, 0.14, 0.76], "Rh from the precursor alone, if its residues can form solids, and its carbon graphite, with no barrier": [0.025, 0, 0, 0, 0.017, 0.14, 0.76], "C left in broken ligands by its first dose": [0, 0, 0, 0, 0, 0, 0], "at_100_°C_where_the_cycles_give_no_growth": {"left_on_each_nm2": {"Cl*": 5.1, "SiCl2*": 4.2}, "most_limiting_step": "SiCl3* + H* → SiHCl3*, in the dose and purge of SiH3Cl. Its barrier on the bare face is 0.74 eV. Made ten times faster both ways, it raises the growth a few cycles later from 0.044 to 0.15, the most of 16 tried that pile up no residue. Over the last 20 of 200 more cycles the mean growth is 0.26 with that haste, and 0.044 without."}}, "rev-vdW-DF2, if every adsorbate crowds every other": {"50 to 200 °C": "no growth of RhSi", "225 °C": "self-limited growth, off the film's composition", "250 °C": "no growth of RhSi", "275 to 325 °C": "self-limited growth, off the film's composition", "350 °C": "unlimited growth, off the film's composition", "375 °C": "self-limited growth; a dose converts or removes nearly all of the main solid within reach, so the amounts may depend on that assumed depth", "400 to 475 °C": "unlimited growth; a dose converts or removes nearly all of the main solid within reach, so the amounts may depend on that assumed depth", "500 to 650 °C": "unlimited growth"}, "rev-vdW-DF2, if a metal atom can join or leave the film with one halogen, as at a kink": {"50 to 100 °C": "no growth of RhSi", "125 °C": "self-limited growth", "150 °C": "self-limited growth; a dose converts or removes nearly all of the main solid within reach, so the amounts may depend on that assumed depth", "250 to 350 °C": "self-limited growth; a dose converts or removes nearly all of the main solid within reach, so the amounts may depend on that assumed depth", "375 to 500 °C": "unlimited growth; a dose converts or removes nearly all of the main solid within reach, so the amounts may depend on that assumed depth", "525 to 650 °C": "unlimited growth"}}, "one_simulated_cycle": {"about": "Cycle 100 of rev-vdW-DF2's simulation at 250 °C, on each nm². Only the largest amounts are given.", "doses": [{"dose": "[RhCl(CO)2]2", "gases_given_off_less_taken_up": {"CO(g)": 51, "[RhCl(CO)2]2(g)": -10, "SiCl2(g)": 5.1, "RhCl(CO)2(g)": -5.0, "SiCl4(g)": 0.12}, "left_after_its_purge": {"Cl*": 9.8, "SiCl3*": 3.3}, "change_in_solids": {"Rh2Si(s)": 15, "Rh3Si4(s)": -2.1, "Rh(s)": 1.5}}, {"dose": "SiH3Cl", "gases_given_off_less_taken_up": {"H2(g)": 120, "SiH3Cl(g)": -81, "SiCl2(g)": 31, "SiHCl3(g)": 11, "HCl(g)": 1.3}, "left_after_its_purge": {"Si*": 15, "Cl*": 4.9}, "change_in_solids": {"Rh2Si(s)": -15, "Rh3Si4(s)": 11, "Rh(s)": -1.5}}]}, "simulated_window_up_to_400_°C": {"rev-vdW-DF2": "125 to 350 °C", "r²SCAN+rVV10": "125 to 400 °C", "optB88-vdW": "100 to 350 °C", "RPBE": "175 to 400 °C", "agreement": "All have one, and share 175 to 350 °C.", "rev-vdW-DF2, if every adsorbate crowds every other": "375 °C", "rev-vdW-DF2, if a metal atom can join or leave the film with one halogen, as at a kink": "125 to 350 °C", "what the precursor's own deposition leaves of each window if its carbon can also become graphite with no barrier": {"rev-vdW-DF2": "125 to 350 °C", "r²SCAN+rVV10": "125 to 400 °C", "optB88-vdW": "100 to 350 °C", "RPBE": "175 to 400 °C"}, "self-limited growth, without the window's other conditions": {"rev-vdW-DF2": "125 to 350 °C", "r²SCAN+rVV10": "125 to 400 °C", "optB88-vdW": "100 to 350 °C", "RPBE": "125 to 400 °C"}}}